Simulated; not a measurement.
{"formula": "InF3", "space_group": "Pnma", "property": "spin–orbit splittings at the band edges", "method": {"name": "r²SCAN with spin–orbit coupling", "program": "dft", "known_error": "In our tests on 11 semiconductors with no atom heavier than tellurium, r²SCAN's split-off energies were typically 5% under the measured ones (in Carrier and Wei, arXiv:cond-mat/0403409), while its gaps are usually too narrow, and its spin splittings have had only one test against measurement (Sakano et al., arXiv:1205.3005)."}, "notes": ["The bands, and so the gap, were made self-consistent with spin–orbit coupling, with no atom moved.", "The crystal has an inversion, which with time reversal keeps every level twofold, so no band's spins are split.", "Coordinates of k are in the reciprocal axes of the conventional cell.", "The remaining notes are on the crystal's structure and ground state.", "The gap of a halide in r²SCAN is typically 25 to 35% too narrow, by our tests."], "structure": {"cell": {"a": 5.738, "b": 7.929, "c": 5.443}, "sites": [["In", "4a", 0, 0, 0], ["F", "4c", 0.025, 0.25, 0.1111], ["F", "8d", 0.1962, 0.0551, 0.69]], "relaxed_in": "r²SCAN", "starting_structure": "a calculated one from the Alexandria database"}, "values": {"r²SCAN_gap_without_the_coupling_eV": 5.14, "r²SCAN_gap_with_the_coupling_eV": 5.14, "valence_top_at": "zone-boundary point k = (0.5, 0, 0.5)", "conduction_bottom_at": "Γ", "valence_spin_splitting_meV": 0, "valence_spin_splitting_coefficient_α_eV_Å": 0, "conduction_spin_splitting_meV": 0, "conduction_spin_splitting_coefficient_α_eV_Å": 0}, "measured": ["Measured on InF3 (R-3c): band gap 8.2 eV."], "ground_state": {"method": "r²SCAN", "program": "dft", "energy_above_hull_meV_per_atom": 0, "magnetic_order": "none"}, "notes_on_the_results": {"notes": ["Without the coupling, neither edge is a threefold level that lies clear of the other bands, so no split-off energy is given."]}, "run_times": {"this_property": ["r²SCAN+SOC single point with band energies (16 atoms, 36 k-points, with a search for the band edges over many further k-points): 9 s on 16 vCPUs (AMD EPYC)."]}}